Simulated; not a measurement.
{"material": "amorphous SiO₂/largely crystalline HfO₂ with an oxide layer of 75% Ta and 25% Dy", "family": "dipole layers between amorphous silica and largely crystalline hafnia", "design": {"dopant": "Dy", "codopant": "Ta", "share": 75}, "added_cations_1e14_per_cm2": {"Dy": 1.81, "Ta": 5.44}, "method": "Learned potentials made this structure. NEP89 quenched the two films, and PET-MAD relaxed them, and then, with every mass set to 25 u, melted the middle of the stack at 5000 K, held it at 3200 K for 4.5 ps, cooled it to 1400 K in 9 ps and then to 100 K, and relaxed it. r²SCAN in our DFT code at 500 eV (PAW, Γ point, dipole correction) then relaxed it for up to 12 steps, towards 0.12 eV/Å. Atoms tagged 0 stayed where the potentials put them, and those tagged 2 moved as one body. The undoped stacks' and crystalline oxides' values were calculated beforehand in our DFT code, with the same PAW files. A threshold shift is the vacuum step of a blank, which is the same stack with a layer of HfO₂, less this stack's. The learned potential is poor for open 4f shells, so it melted Y in place of Dy, and only the DFT relaxation tells the two apart. There Dy is trivalent, with its 4f electrons held in the core, so their levels are left out of the gap.", "check_against_measurements": "This method missed its check: for six elements, differences between mean shifts were 0.32 V off, where 0.25 was allowed and predicting no change gives 0.44. That supports a large change's direction, and not its size. The other quantities are unchecked. Measured with Dy alone, in other stacks: about −0.25 V from a 1 nm cap, of which an unknown share reached the interface (Van Elshocht et al., Journal of Vacuum Science and Technology B 27, 209, 2009).", "limits": "There is no silicon channel, gate metal or fixed charge, and the layer was put at the interface by hand. The potentials have no explicit long-range electrostatics. PET-MAD's energies favour large dipoles more than r²SCAN's do, so it probably exaggerates differences between layers. The slab's free faces can set its gap. The melt's height is fixed by an assumed volume for each oxide, which the added thickness mostly repeats.", "note": "This is one small glass. Its step scatters from glass to glass by 0.6 to 1.2 V, depending on the layer, so only the mean of many is a prediction. A state's shares are as our DFT code divides it among the atoms, and another division would give other shares.", "caution": "Some of these results are doubtful; see the notes after them.", "zero_of_the_shifts": "The blank only adds HfO₂ to HfO₂, which should shift nothing, yet its vacuum step lies 0.26 ± 0.05 V from that of the stack with no layer, for an unknown cause. So the zero of these shifts is unsure by about that much, and those from the blank were mostly more negative than the measured ones. This layer's mean shift is negative from the blank and positive from the stack with no layer, so the calculation doesn't show which way it moves a threshold.", "threshold_shift_of_all_cells_V": {"mean": -0.129, "standard_error": 0.079, "cells": 127, "mean_from_the_stack_with_no_layer": 0.136}, "r2SCAN": {"vacuum_step_hafnia_less_silica_eV": -1.378, "slab_gap_eV": 3.886, "highest_filled_state_shares": {"Si": 0.03, "O": 0.95, "Hf": 0.0, "Ta": 0.01, "Dy": 0.01}, "lowest_empty_state_shares": {"Si": 0.0, "O": 0.36, "Hf": 0.14, "Ta": 0.51, "Dy": 0.0}, "threshold_shift_V": -0.162, "largest_force_left_eV_per_angstrom": 0.099, "dopants": {"Dy": {"effective_coordination_number": 5.86, "oxygen_bond_angstrom": 2.289, "share_of_its_oxygens_on_Si": 0.5, "share_of_its_oxygens_on_Hf": 0.58}, "Ta": {"effective_coordination_number": 4.63, "oxygen_bond_angstrom": 1.916, "share_of_its_oxygens_on_Si": 0.32, "share_of_its_oxygens_on_Hf": 0.56}}, "Si_O_Si_bridges": 41, "oxygens_on_one_Si": 14, "O_O_bonds": 0}, "structure_from_the_learned_potentials": {"cell_angstrom": [10.5, 10.5, 30.0], "elements": "Si O Si O O O O Si Si Si O Si Si O O O O O Si O O O Si Si O O Si O O Si Si O Si O O O O O Si O O Si O O O O O Si Si O O O O Si Si O O O O O O Si Si O O O O Si O Si O O O Hf Hf O Hf Hf O Hf Hf O O O O O O O O O Hf Hf Hf O O O O O O O Hf Hf Hf Hf O O O O Hf O O O Hf O O Hf O O O O O Hf O O O O O Hf O O O O Hf O Hf Hf Hf Hf O O O O O Hf O O O O O Ta Ta O Ta O Ta O O O O O Dy O O O Dy Ta O O Ta O", "tags": "11111001000011011001110101010110000100111000010100101100000111001011101122211121121121111122211112121112121211111212221211212212111211111211122111111111111111111111111111", "positions_angstrom": [[6.683, 5.202, 9.46], [0.919, 10.055, 16.629], [1.43, 4.233, 10.568], [0.934, 2.98, 11.466], [7.246, 0.902, 9.585], [4.228, 0.771, 6.046], [3.615, 0.023, 8.4], [10.437, 6.898, 10.195], [8.544, 1.323, 6.161], [1.654, 8.799, 6.666], [7.317, 7.693, 6.143], [6.32, 3.353, 6.198], [7.733, 6.727, 11.853], [7.349, 3.714, 9.647], [10.498, 6.438, 8.587], [6.809, 8.064, 12.216], [8.953, 7.05, 10.818], [3.289, 8.769, 6.497], [4.272, 9.977, 7.015], [5.24, 9.665, 10.724], [8.952, 8.27, 14.151], [5.498, 3.47, 13.804], [1.027, 1.058, 5.877], [6.469, 2.33, 9.283], [3.034, 5.487, 8.062], [5.268, 1.954, 10.374], [7.544, 6.204, 6.785], [0.632, 8.348, 10.671], [8.376, 9.32, 8.026], [5.36, 0.668, 11.454], [6.149, 2.628, 15.036], [3.107, 3.1, 7.172], [0.102, 6.146, 7.007], [7.594, 2.522, 5.613], [7.888, 10.376, 5.746], [9.553, 2.356, 13.235], [9.104, 5.886, 6.478], [1.35, 9.315, 8.207], [0.464, 1.883, 12.572], [9.621, 10.39, 10.032], [1.471, 2.051, 13.832], [2.081, 4.222, 7.707], [1.308, 1.248, 7.482], [0.946, 4.78, 6.7], [2.177, 1.953, 5.099], [9.086, 0.36, 14.869], [8.712, 1.345, 7.806], [6.249, 0.16, 16.684], [7.343, 9.203, 6.746], [6.665, 4.953, 6.205], [6.624, 0.631, 12.432], [1.139, 9.95, 5.619], [4.008, 0.624, 12.473], [3.798, 5.53, 9.488], [8.544, 0.18, 8.93], [5.803, 9.532, 7.138], [6.145, 2.661, 7.676], [0.892, 7.412, 6.357], [7.179, 6.339, 8.364], [6.625, 6.073, 10.814], [1.284, 3.718, 9.033], [0.476, 9.973, 10.783], [2.012, 0.276, 8.594], [4.918, 3.121, 5.361], [0.614, 5.6, 10.909], [10.025, 1.533, 5.517], [1.68, 0.389, 10.145], [9.124, 1.987, 14.775], [5.166, 4.767, 9.165], [3.613, 2.255, 5.872], [4.994, 8.956, 14.456], [6.999, 9.3, 16.209], [2.075, 9.794, 23.052], [9.081, 8.123, 24.183], [0.342, 5.686, 22.574], [7.193, 4.058, 18.489], [9.066, 2.81, 21.922], [0.0, 9.139, 15.092], [9.091, 4.697, 23.08], [2.278, 3.138, 18.415], [5.603, 7.99, 20.41], [7.332, 6.878, 24.31], [5.433, 3.274, 16.304], [7.42, 1.206, 21.754], [5.579, 1.731, 23.757], [3.729, 9.027, 20.616], [5.688, 7.349, 18.455], [7.166, 6.363, 20.498], [3.867, 6.465, 20.691], [2.164, 10.212, 18.96], [3.822, 0.396, 23.59], [7.323, 0.395, 23.601], [5.579, 8.132, 24.176], [5.62, 1.996, 20.04], [3.877, 1.207, 21.784], [3.673, 1.548, 18.053], [5.68, 9.993, 19.628], [3.834, 9.318, 24.893], [6.938, 1.144, 17.797], [9.082, 1.727, 23.773], [0.186, 6.382, 17.913], [3.949, 0.476, 19.896], [2.215, 7.673, 20.356], [3.842, 5.69, 22.573], [3.934, 4.124, 18.748], [2.081, 1.731, 23.755], [9.289, 10.211, 19.374], [2.07, 7.224, 22.376], [5.467, 3.036, 18.258], [7.502, 9.011, 20.737], [0.343, 3.736, 21.589], [9.081, 5.126, 17.226], [2.105, 2.852, 22.058], [5.592, 4.704, 23.07], [3.842, 3.754, 21.605], [0.321, 0.393, 23.6], [5.572, 7.223, 22.37], [3.831, 6.876, 24.313], [10.467, 7.394, 16.194], [0.327, 9.313, 24.901], [2.174, 3.654, 16.487], [7.415, 0.479, 19.851], [7.321, 9.316, 24.901], [2.713, 4.551, 13.892], [2.091, 4.701, 23.071], [0.332, 6.872, 24.32], [7.329, 3.774, 21.593], [7.347, 5.688, 22.572], [0.204, 1.112, 21.651], [1.884, 7.076, 18.524], [2.085, 1.993, 20.169], [5.58, 9.796, 23.041], [7.389, 6.065, 18.334], [0.303, 6.503, 20.664], [9.458, 3.219, 18.018], [9.329, 8.16, 20.536], [5.59, 2.826, 22.009], [2.078, 8.126, 24.181], [10.09, 2.655, 15.93], [4.752, 6.218, 12.56], [9.065, 7.282, 18.733], [9.084, 7.22, 22.375], [9.075, 9.79, 23.055], [5.317, 7.912, 16.43], [1.652, 9.193, 14.02], [2.999, 4.705, 10.652], [0.355, 0.291, 12.195], [7.004, 6.621, 16.414], [8.951, 2.291, 19.822], [3.447, 9.84, 13.772], [2.758, 10.114, 16.968], [4.627, 6.212, 15.404], [4.945, 7.901, 11.38], [4.119, 7.067, 9.886], [0.499, 0.527, 19.76], [0.097, 4.975, 14.645], [3.485, 8.476, 12.293], [6.043, 0.986, 15.25], [7.754, 2.831, 15.027], [3.198, 0.463, 15.327], [7.241, 9.678, 13.899], [0.47, 1.747, 18.247], [0.626, 9.137, 20.605], [4.892, 9.952, 17.213], [8.788, 6.209, 15.046], [4.48, 5.113, 13.963], [7.995, 5.8, 13.091], [3.208, 8.383, 16.573], [1.306, 3.664, 14.879], [0.537, 4.344, 18.568]]}, "structure_after_r2SCAN": {"cell_angstrom": [10.5, 10.5, 30.0], "elements": "Si O Si O O O O Si Si Si O Si Si O O O O O Si O O O Si Si O O Si O O Si Si O Si O O O O O Si O O Si O O O O O Si Si O O O O Si Si O O O O O O Si Si O O O O Si O Si O O O Hf Hf O Hf Hf O Hf Hf O O O O O O O O O Hf Hf Hf O O O O O O O Hf Hf Hf Hf O O O O Hf O O O Hf O O Hf O O O O O Hf O O O O O Hf O O O O Hf O Hf Hf Hf Hf O O O O O Hf O O O O O Ta Ta O Ta O Ta O O O O O Dy O O O Dy Ta O O Ta O", "tags": "11111001000011011001110101010110000100111000010100101100000111001011101122211121121121111122211112121112121211111212221211212212111211111211122111111111111111111111111111", "positions_angstrom": [[6.732, 5.216, 9.491], [1.2, 10.522, 16.614], [1.468, 4.317, 10.553], [0.99, 3.079, 11.461], [7.248, 0.913, 9.575], [4.228, 0.771, 6.046], [3.615, 0.023, 8.4], [10.486, 6.976, 10.179], [8.544, 1.323, 6.161], [1.654, 8.799, 6.666], [7.317, 7.693, 6.143], [6.32, 3.353, 6.198], [7.818, 6.836, 11.848], [7.403, 3.726, 9.609], [10.498, 6.438, 8.587], [6.911, 8.2, 12.141], [9.006, 7.155, 10.781], [3.289, 8.769, 6.497], [4.272, 9.977, 7.015], [5.282, 9.774, 10.706], [9.22, 8.597, 14.139], [5.793, 3.72, 13.683], [1.027, 1.058, 5.877], [6.505, 2.36, 9.266], [3.034, 5.487, 8.062], [5.299, 2.043, 10.349], [7.544, 6.204, 6.785], [0.678, 8.428, 10.687], [8.376, 9.32, 8.026], [5.441, 0.774, 11.423], [6.374, 2.954, 14.985], [3.107, 3.1, 7.172], [0.102, 6.146, 7.007], [7.594, 2.522, 5.613], [7.888, 10.376, 5.746], [9.657, 2.597, 13.268], [9.104, 5.886, 6.478], [1.35, 9.315, 8.207], [0.526, 2.027, 12.592], [9.621, 10.413, 10.038], [1.567, 2.222, 13.822], [2.081, 4.222, 7.707], [1.308, 1.248, 7.482], [0.946, 4.78, 6.7], [2.177, 1.953, 5.099], [9.264, 0.683, 14.958], [8.712, 1.345, 7.806], [6.508, 0.534, 16.663], [7.343, 9.203, 6.746], [6.665, 4.953, 6.205], [6.728, 0.765, 12.366], [1.139, 9.95, 5.619], [4.107, 0.772, 12.454], [3.831, 5.591, 9.48], [8.544, 0.18, 8.93], [5.803, 9.532, 7.138], [6.145, 2.661, 7.676], [0.892, 7.412, 6.357], [7.179, 6.339, 8.364], [6.755, 6.04, 10.869], [1.292, 3.754, 9.042], [0.482, 10.057, 10.815], [2.012, 0.276, 8.594], [4.918, 3.121, 5.361], [0.659, 5.685, 10.906], [10.025, 1.533, 5.517], [1.683, 0.438, 10.14], [9.302, 2.301, 14.841], [5.204, 4.824, 9.197], [3.613, 2.255, 5.872], [5.299, 9.25, 14.444], [7.261, 9.674, 16.206], [2.381, 10.38, 23.009], [9.387, 8.708, 24.139], [0.648, 6.272, 22.531], [7.342, 4.614, 18.411], [9.361, 3.395, 21.883], [0.205, 9.516, 15.15], [9.397, 5.282, 23.036], [2.569, 3.586, 18.359], [5.914, 8.552, 20.369], [7.638, 7.463, 24.267], [5.58, 3.696, 16.166], [7.719, 1.794, 21.711], [5.886, 2.316, 23.713], [4.055, 9.595, 20.646], [5.976, 7.85, 18.434], [7.495, 6.942, 20.478], [4.162, 7.036, 20.643], [2.486, 10.657, 18.955], [4.128, 0.98, 23.546], [7.63, 0.98, 23.558], [5.885, 8.716, 24.132], [5.925, 2.544, 19.982], [4.207, 1.794, 21.749], [3.976, 2.0, 18.021], [5.988, 10.53, 19.58], [4.14, 9.902, 24.849], [7.18, 1.588, 17.729], [9.388, 2.312, 23.729], [0.49, 6.865, 18.01], [4.265, 1.005, 19.878], [2.531, 8.266, 20.314], [4.148, 6.275, 22.529], [4.196, 4.614, 18.634], [2.387, 2.316, 23.711], [9.601, 10.776, 19.394], [2.376, 7.809, 22.332], [5.718, 3.514, 18.154], [7.796, 9.597, 20.734], [0.652, 4.309, 21.544], [9.375, 5.602, 17.292], [2.416, 3.432, 22.02], [5.898, 5.289, 23.026], [4.143, 4.336, 21.553], [0.627, 0.978, 23.556], [5.878, 7.808, 22.327], [4.138, 7.461, 24.27], [10.733, 7.8, 16.234], [0.633, 9.898, 24.858], [2.422, 3.843, 16.409], [7.703, 1.046, 19.815], [7.627, 9.901, 24.858], [2.989, 4.726, 13.889], [2.397, 5.286, 23.028], [0.638, 7.457, 24.276], [7.632, 4.361, 21.566], [7.653, 6.272, 22.529], [0.496, 1.689, 21.607], [2.173, 7.706, 18.476], [2.412, 2.473, 20.148], [5.887, 10.381, 22.997], [7.672, 6.581, 18.309], [0.607, 7.046, 20.572], [9.781, 3.693, 17.983], [9.593, 8.729, 20.487], [5.895, 3.404, 21.961], [2.384, 8.712, 24.138], [10.302, 2.997, 15.944], [4.928, 6.383, 12.612], [9.341, 7.839, 18.7], [9.391, 7.805, 22.331], [9.381, 10.376, 23.012], [5.572, 8.271, 16.388], [1.828, 9.543, 14.038], [3.03, 4.777, 10.643], [0.335, 0.44, 12.2], [7.293, 7.042, 16.377], [9.159, 2.909, 19.762], [3.651, 10.049, 13.822], [3.045, 10.537, 16.91], [4.877, 6.524, 15.438], [5.028, 8.015, 11.388], [4.167, 7.12, 9.926], [0.858, 1.011, 19.77], [0.374, 5.269, 14.643], [3.651, 8.616, 12.405], [6.275, 1.325, 15.214], [7.97, 3.185, 15.12], [3.485, 0.854, 15.266], [7.461, 9.923, 13.869], [0.754, 2.226, 18.268], [0.917, 9.673, 20.645], [5.142, 10.338, 17.197], [9.099, 6.566, 15.054], [4.741, 5.322, 14.055], [8.151, 6.067, 13.178], [3.444, 8.822, 16.378], [1.526, 3.895, 14.82], [0.893, 4.826, 18.518]]}, "notes_on_the_results": {"known_limit": "Where our DFT code holds a lanthanide's 4f shell in the core, it uses pslibrary's PAW files with an added f projector. That projector was set by agreement with VASP, so a repeat in VASP isn't wholly independent. "}, "run_times": ["melt and quench of 2 cells with the learned potential PET-MAD, 64 runs (170 atoms): 2,599 to 6,915 s each on 4 vCPUs (AMD EPYC, Intel Xeon).", "r²SCAN relaxation in our DFT code, 128 runs (170 atoms): 125 to 1,267 s each on 16 vCPUs (AMD EPYC, Intel Xeon).", "HSE06 single point in our DFT code, 4 runs (170 atoms): 543 to 1,200 s each on 16 vCPUs (AMD EPYC, Intel Xeon)."]}